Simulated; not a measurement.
{"formula": "U4Al7Si5", "space_group": "I4/mmm", "property": "electric field gradients and quadrupole couplings", "method": {"name": "r²SCAN", "program": "dft", "known_error": "In our tests on 74 crystals, none a known magnet or with a U, 83 quadrupole couplings lay typically 10% from the measured ones, but small ones can be far off, and in four salts with nearly degenerate d orbitals Fe's Mössbauer splittings were mostly 1.6 to 3 times too large."}, "notes": ["The gradients are for atoms at rest. Vzz is the tensor's principal value of largest size. A coupling is the size of eQVzz/h, for the isotope's tabulated quadrupole moment Q (Stone, IAEA, INDC(NDS)-0833, 2021). A site's number counts its element's sites in the structure's order.", "Spin–orbit coupling is left out, which can move the gradients at and beside U. In our tests it moved some heavy elements' by next to nothing, and Bi's in Bi₂Se₃ by over half.", "The gradients are those of the magnetic state, whose order, uneven filling of the orbitals or slight distortion can give a site a gradient or an asymmetry that the structure's symmetry forbids. Where it makes a site's atoms differ, the largest is given. An NQR line leaves out the hyperfine field of that order, which would split it.", "The remaining notes are on the crystal's structure and ground state.", "A partly filled 5f shell has several states in r²SCAN, and a calculation can end in one that is up to 0.1 eV per atom above the lowest, with another gap and another ranking of the magnetic orders. In our tests, r²SCAN's volumes for metals with moments on uranium ran from 4% too small to 7% too large.", "DFT can miss strong correlation in the 5f bands of uranium, so the real states at the Fermi level may be quite different.", "r²SCAN can give a metal moments that are too large, or that the real one lacks, and can choose the wrong order."], "caution": "Some of these results are doubtful; see the notes after them.", "values": {"sites": {"U": {"Vzz_1e21_V_per_m2": null}, "Al1": {"Vzz_1e21_V_per_m2": 2.72, "asymmetry": 0.0, "Vzz_axis": "along c", "isotope": "27Al", "quadrupole_coupling_size_MHz": 9.65, "highest_NQR_line_MHz": 2.9}, "Al2": {"Vzz_1e21_V_per_m2": 2.59, "asymmetry": 0.11, "Vzz_axis": "along c", "isotope": "27Al", "quadrupole_coupling_size_MHz": 9.19, "highest_NQR_line_MHz": 2.75}, "Al3": {"Vzz_1e21_V_per_m2": 2.09, "asymmetry": 0.28, "Vzz_axis": "at right angles to c", "isotope": "27Al", "quadrupole_coupling_size_MHz": 7.4, "highest_NQR_line_MHz": 2.19}, "Si1": {"Vzz_1e21_V_per_m2": 4.28, "asymmetry": 0.0}, "Si2": {"Vzz_1e21_V_per_m2": 4.84, "asymmetry": 0.39}, "Si3": {"Vzz_1e21_V_per_m2": 5.1, "asymmetry": 0.3}}}, "structure": {"cell": {"a": 8.375, "c": 16.698}, "sites": [["U", "16m", 0.2442, 0.2442, 0.1169], ["Al", "4e", 0, 0, 0.3751], ["Al", "8g", 0, 0.5, 0.1267], ["Al", "16n", 0, 0.2465, 0.2533], ["Si", "4e", 0, 0, 0.144], ["Si", "8i", 0.2848, 0, 0], ["Si", "8j", 0.2359, 0.5, 0]], "relaxed_in": "r²SCAN", "starting_structure": "a measured one from the Crystallography Open Database"}, "ground_state": {"method": "r²SCAN", "program": "dft", "energy_above_hull_meV_per_atom": 3, "magnetic_order": "antiferromagnetic"}, "notes_on_the_results": {"notes": ["In 10²¹ V/m², Vzz comes out as −3.11 (asymmetry 0.61) at U. That isn't given as a value, since the f shell may be partly filled, and this calculation can't be relied on for which of its orbitals are filled.", "By Löwdin's projections, Al1's p orbital along the axis of Vzz holds 0.55 electrons, and the two across it 0.67 each on average; Al2's p orbital along the axis of Vzz holds 0.58 electrons, and the two across it 0.68 each on average; Al3's p orbital along the axis of Vzz holds 0.60 electrons, and the two across it 0.69 each on average. These counts move charge from anions to cations, so they compare only between sites with like neighbours, and to about 0.03 electron. In our tests an imbalance of under 0.2 electron followed the gradient poorly.", "At Si1, Si2 and Si3, a coarser mesh of k-points may change the gradient by up to a quarter, or by 0.04 × 10²¹ V/m² where it is small.", "The remaining notes are on the crystal's structure and ground state.", "The ground state's moments on uranium are the spins alone, without the orbital moments that spin–orbit coupling brings. The real moments on uranium, and their order, may be quite different, and in many such metals they vanish."]}, "run_times": {"this_property": ["r²SCAN single point with electric field gradients, 2 runs (32 atoms, spin-polarised): 3.0 min (200 k-points) and 3.1 min (5×5×5 k-mesh) on 16 vCPUs (AMD EPYC).", "r²SCAN single point (32 atoms, 147 k-points, spin-polarised): 2.2 min on 16 vCPUs (AMD EPYC).", "Together these used 2.2 vCPU-hours."]}}